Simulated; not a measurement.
{"formula": "GaAl7N8", "space_group": "Cm", "property": "a dopant's or impurity's charge states, levels and formation energy", "of": {"defect": "Cr on Al's site", "site": ["Al", "4b", 0.2511, 0.2502, 0.5008]}, "series": ["Guests on Al's site in GaAl7N8 (Cm)", "Cr on Al's site in different crystals"], "results": {"r²SCAN": {"method": {"name": "r²SCAN supercell at one k-point, searched from several starting structures in PBEsol, corrected for its size, and set against HSE06's band edges, with the energies of the states that are stable or nearly so from a larger supercell of 128 atoms", "program": "VASP 6.6.1 for the supercells and the alignment of the band edges, and our DFT code for the host's permittivities, gap in HSE06 and competing phases, with our own scripts for the search, the relaxations and the size correction", "known_error": "As it's run here, against 45 measured levels of 3d metals on a site (19 in Si or Ge), this method was 0.21 eV off on average, or 17% of the gap (101% at worst), and mostly too high, where guessing mid-gap is 24% off. Any that it didn't find in the gap (8) count as at its edge. That missed our pass mark, since it often mistook the change from one guest to another. As it's run here, 30 levels of 3d metals were 0.19 eV from measured ones on average, or 22% of their mean depth, and mostly too high. Any that it didn't find in the gap (1) count as at its edge. The tests of the method as it's run here weren't blind: the calculation, and our rules for which values count, were refined after results on those cases had been seen, though nothing was fitted to them. With earlier builds and no larger supercell, a blind test passed our mark on 28 levels of Ti to Cu, nearly all in tetrahedral semiconductors, whose depths were 0.18 eV from measured ones on average (21% of the mean depth), though both in gaps of over 3.5 eV were 0.8 eV too high. Formation energies were checked only for 8 interstitial 3d metals in Si, and were 0.43 eV (16%) from measured ones on average, and mostly too low.", "formation_energies": "They are VASP's, all lowered by 0.07 eV, which is our DFT code's difference from it on single points at a charge of +1, each with its own elements. That is because VASP's PAW files here are lighter."}, "values": {"host_band_gap_in_HSE06_eV": 5.23, "stable_charges": [3, 2, 1, 0, -1, -2], "transition_levels": [{"charges": "+3/+2", "above_valence_band_eV": 0.13, "below_conduction_band_eV": 5.1}, {"charges": "+2/+1", "above_valence_band_eV": 0.6, "below_conduction_band_eV": 4.62}, {"charges": "+1/0", "above_valence_band_eV": 2.8, "below_conduction_band_eV": 2.43}, {"charges": "0/-1", "above_valence_band_eV": 3.97, "below_conduction_band_eV": 1.26}, {"charges": "-1/-2", "above_valence_band_eV": 5.07, "below_conduction_band_eV": 0.16}], "formation_energy_with_fermi_level_at_valence_band_top_eV": {"+3": -1.79, "+2": -1.66, "+1": -1.06, "0": 1.74, "-1": 5.71, "-2": 10.79}, "formation_energy_with_fermi_level_in_mid_gap_eV": 1.56, "growth_for_these_energies": {"favours_the_defect": "most", "chemical_potentials_from_elements_at_0_K_eV": {"Cr": -0.46, "Al": -1.97}, "in_equilibrium_with": ["solid CrN from the Materials Project", "solid AlN from the Materials Project"]}, "unpaired_electrons": {"+3": 0, "+2": 1, "+1": 2, "0": 3, "-1": 4, "-2": 5}, "capture_of_a_carrier": {"charge_before": 0, "captures": "hole", "zero_phonon_line_eV": 2.8, "relaxation_energy_eV": 0.75, "mean_phonon_energy_meV": 82, "huang_rhys_factor": 9.3, "classical_barrier_to_nonradiative_capture_eV": 1.38, "emission_peak_if_radiative_eV": 2.04, "emission_width_at_300_K_eV": 0.61}}, "bader_charges": {"method": "Bader's partition of r²SCAN's density in our DFT code, on VASP's structures and spins, in units of e. They are usually much smaller than formal charges.", "by_the_cell's_charge": {"+3": {"guest": 1.91, "atom_that_it_replaces": 2.5, "nearest_neighbours": [{"element": "N", "count": 4, "mean_charge": -1.76, "in_the_perfect_crystal": -2.39}]}, "+2": {"guest": 1.85, "atom_that_it_replaces": 2.5, "nearest_neighbours": [{"element": "N", "count": 4, "mean_charge": -1.9, "in_the_perfect_crystal": -2.39}]}, "+1": {"guest": 1.75, "atom_that_it_replaces": 2.5, "nearest_neighbours": [{"element": "N", "count": 4, "mean_charge": -2.04, "in_the_perfect_crystal": -2.39}]}, "0": {"guest": 1.59, "atom_that_it_replaces": 2.5, "nearest_neighbours": [{"element": "N", "count": 4, "mean_charge": -2.17, "in_the_perfect_crystal": -2.39}]}, "−1": {"guest": 1.28, "atom_that_it_replaces": 2.5, "nearest_neighbours": [{"element": "N", "count": 4, "mean_charge": -2.26, "in_the_perfect_crystal": -2.39}]}, "−2": {"guest": 0.87, "atom_that_it_replaces": 2.5, "nearest_neighbours": [{"element": "N", "count": 4, "mean_charge": -2.33, "in_the_perfect_crystal": -2.39}]}}}, "second_code": {"method": "Our DFT code repeated the stable states in r²SCAN as single points on VASP's structures and spins, with its own PAW files and its own energies of the elements. It then searched each for a lower electronic state, with the spin free and the atoms held. The structures, the band edges, any change in a larger supercell and any hydrogen-like estimate are taken from the first calculation, so those aren't checked.", "levels_above_valence_band": {"(+3/+2)": {"VASP_eV": 0.13, "dft_eV": 0.15, "difference_as_percent_of_the_gap": 0.4}, "(+2/+1)": {"VASP_eV": 0.6, "dft_eV": 0.61, "difference_as_percent_of_the_gap": 0.1}, "(+1/0)": {"VASP_eV": 2.8, "dft_eV": 2.81, "difference_as_percent_of_the_gap": 0.2}, "(0/−1)": {"VASP_eV": 3.97, "dft_eV": 3.98, "difference_as_percent_of_the_gap": 0.0}, "(−1/−2)": {"VASP_eV": 5.07, "dft_eV": 5.08, "difference_as_percent_of_the_gap": 0.1}}, "formation_energy_from_the_elements_in_mid_gap": {"VASP_eV": 3.14, "dft_eV": 3.07, "difference_as_percent": -2.4}, "search_by_charge": {"+3": "It found no state more than 0.05 eV lower.", "+2": "It found no state more than 0.05 eV lower.", "+1": "It found no state more than 0.05 eV lower.", "0": "It found no state more than 0.05 eV lower.", "−1": "It found no state more than 0.05 eV lower.", "−2": "It found no state more than 0.05 eV lower."}}, "g0w0": {"method": "Our DFT code ran G₀W₀ from r²SCAN, without spin–orbit coupling, on the host's own cell, with a k-mesh of 3×3×3, and on the defect's closed shells, with the supercell's 64 sites and one k-point. A closed shell's quasiparticle gives the level with the atoms held, and our own code corrects that for the cell's size, taking its charge as a point. VASP's energy of the relaxation that follows is added where an electron leaves, and subtracted where one arrives. A level that takes several electrons at once is the mean of its steps. These levels weren't converged in the cell's size or checked against measurements, and a d or f level can depend strongly on the functional from which G₀W₀ starts.", "host's_gap_eV": 5.96, "levels": {"(+3/+2)": {"r²SCAN's_level_as_percent_of_HSE06's_gap": 3, "G₀W₀'s_level_above_its_valence_band_eV": 0.29, "as_percent_of_its_gap": 5, "steps": [{"from_charge": 3, "to_charge": 2, "G₀W₀'s_level_with_the_atoms_held_eV": 0.84, "r²SCAN's_relaxation_energy_eV": 0.56, "change_in_a_larger_supercell_eV": 0.01}]}}}}, "HSE06": {"method": {"name": "HSE06 supercell at one k-point, with the atoms relaxed from where r²SCAN left them after a search in PBEsol, and corrected for its size, with r²SCAN's changes of energy in a larger supercell of 128 atoms", "program": "Our DFT code, after the semilocal runs in VASP 6.6.1, with our own scripts for the search, the relaxations and the size correction", "known_error": "As it's run here, against 45 measured levels of 3d metals on a site (19 in Si or Ge), this method was 0.18 eV off on average, or 16% of the gap (101% at worst), where guessing mid-gap is 24% off. Any that it didn't find in the gap (7) count as at its edge. That missed our pass mark, since it often mistook the change from one guest to another. As it's run here, 30 levels of 3d metals were 0.18 eV from measured ones on average, or 21% of their mean depth. Any that it didn't find in the gap (5) count as at its edge. The tests of the method as it's run here weren't blind: the calculation, and our rules for which values count, were refined after results on those cases had been seen, though nothing was fitted to them."}, "values": {"host_band_gap_eV": 5.23, "stable_charges": [2, 1, 0, -1, -2], "transition_levels": [{"charges": "+2/+1", "above_valence_band_eV": 0.1, "below_conduction_band_eV": 5.13}, {"charges": "+1/0", "above_valence_band_eV": 2.4, "below_conduction_band_eV": 2.83}, {"charges": "0/-1", "above_valence_band_eV": 3.64, "below_conduction_band_eV": 1.59}, {"charges": "-1/-2", "above_valence_band_eV": 5.06, "below_conduction_band_eV": 0.17}], "capture_of_a_carrier": {"charge_before": 1, "captures": "electron", "zero_phonon_line_eV": 2.83, "relaxation_energy_eV": 0.88, "mean_phonon_energy_meV": 93, "huang_rhys_factor": 9.5, "classical_barrier_to_nonradiative_capture_eV": 1.09, "emission_peak_if_radiative_eV": 1.96, "emission_width_at_300_K_eV": 0.69}}}, "DD-RSH-CAM": {"method": {"name": "DD-RSH-CAM supercell at one k-point, with the atoms relaxed from where r²SCAN left them after a search in PBEsol, and corrected for its size, with r²SCAN's changes of energy in a larger supercell of 128 atoms", "program": "Our DFT code, after the semilocal runs in VASP 6.6.1, with our own scripts for the search, the relaxations and the size correction", "known_error": "As it's run here, against 42 measured levels of 3d metals on a site (19 in Si or Ge), this method was 0.23 eV off on average, or 19% of the gap (89% at worst), where guessing mid-gap is 24% off. Any that it didn't find in the gap (7) count as at its edge. That missed our pass mark, since it often mistook the change from one guest to another. It gave no value for 3 more. As it's run here, 27 levels of 3d metals were 0.44 eV from measured ones on average, or 51% of their mean depth. We count that as a miss. Any that it didn't find in the gap (7) count as at its edge. It gave no value for 3 more, which may be the harder ones. The tests of the method as it's run here weren't blind: the calculation, and our rules for which values count, were refined after results on those cases had been seen, though nothing was fitted to them."}, "values": {"host_band_gap_eV": 5.99, "stable_charges": [1, 0, -1, -2], "transition_levels": [{"charges": "+1/0", "above_valence_band_eV": 2.39, "below_conduction_band_eV": 3.6}, {"charges": "0/-1", "above_valence_band_eV": 4.01, "below_conduction_band_eV": 1.97}, {"charges": "-1/-2", "above_valence_band_eV": 5.95, "below_conduction_band_eV": 0.04}], "capture_of_a_carrier": {"charge_before": 1, "captures": "electron", "zero_phonon_line_eV": 3.6, "relaxation_energy_eV": 1.0, "mean_phonon_energy_meV": 95, "huang_rhys_factor": 10.6, "classical_barrier_to_nonradiative_capture_eV": 1.68, "emission_peak_if_radiative_eV": 2.6, "emission_width_at_300_K_eV": 0.74}}}}, "agreement": "The functionals r²SCAN, HSE06 and DD-RSH-CAM agree that this defect can turn positive (a donor level) or negative (an acceptor level), but not on its charges: in r²SCAN it is stable at a charge of +3, +2, +1, 0, −1 and −2; in HSE06 at +2, +1, 0, −1 and −2; in DD-RSH-CAM at +1, 0, −1 and −2. A level counts here however deep it is, and needn't dope the crystal. Of the levels that can be compared, (+1/0) differs most: r²SCAN, HSE06 and DD-RSH-CAM put it 54%, 46% and 40% of the way up their gaps, and differ by 14% of the gap. These results aren't independent: the hybrids start from r²SCAN's structures and spins, or from each other's, and try no other charge, and r²SCAN takes HSE06's band edges.", "formation_energy_from_the_elements_in_mid_gap": {"about": "The guest comes from its element at 0 K, and any atom that it replaces returns to its own, so no compound limits their chemical potentials. The Fermi level is in the middle of HSE06's gap, and each method has its own lowest charge there. The elements have r²SCAN's structures and magnetic orders in each method, but for weak moments and moves worth under 0.05 eV, and any change that r²SCAN found in a larger supercell is added in each. Unless it's noted otherwise, the r²SCAN and rev-vdW-DF2 values are VASP's, shifted by our DFT code's difference from it on single points in r²SCAN. The HSE06 value comes from the same code and supercells as its levels, with no dispersion forces. The rev-vdW-DF2 value comes from single points in VASP on r²SCAN's structures and spins, at each charge within 0.5 eV of the lowest in r²SCAN. HSE06's and rev-vdW-DF2's formation energies haven't been checked against measurements. The charge in mid-gap is +1 in r²SCAN, 0 in HSE06, +1 in rev-vdW-DF2. HSE06's value rests on elemental Cr, and a hybrid is poorly suited to a magnetic metal.", "r²SCAN": {"program": "VASP, shifted towards our DFT code", "charge": 1, "energy_eV": 3.07}, "HSE06": {"program": "our DFT code", "charge": 0, "energy_eV": 3.06, "by_charge_with_fermi_level_at_valence_band_top_eV": {"+2": 0.56, "+1": 0.66, "0": 3.06, "−1": 6.69, "−2": 11.75}}, "rev-vdW-DF2": {"program": "VASP, shifted towards our DFT code", "charge": 1, "energy_eV": 3.22}, "agreement": {"on_the_sign": "they agree", "spread_eV": 0.16, "spread_as_percent_of_the_mean_size": 5}}, "explaining_quantities": {"about": "These are for the first supercell, and the charges that came out stable, except those whose energy is only an estimate. Each functional relaxes from the last one's structure, and stops once it's predicted to gain under 8 meV more (16 in r²SCAN, after its first step), so distances may be a few hundredths of an Å off its own minimum, or still the last one's. One k-point can split bonds that should be equal, by as much as 6% for a soft centre in a narrow gap, and so a splitting of that size doesn't show a real distortion. A guest's move off its site may be false too. Orbitals are Kohn–Sham ones at the supercell's one k-point, which misses the band edges, and count from that functional's own valence-band top with no correction for the cell's charge, so they aren't transition levels. The nearest atoms needn't all be bonded.", "host_band_edges_on_r²SCAN's_structure_with_the_mean_potentials_aligned": {"r²SCAN": {"valence_band_top_eV": 0.0, "conduction_band_bottom_eV": 4.48}, "HSE06": {"valence_band_top_eV": -0.63, "conduction_band_bottom_eV": 4.59}}, "host_static_permittivity_in_r²SCAN_principal_values": [8.0, 8.0, 9.3], "r²SCAN": {"moments_and_shares": "within VASP's atomic spheres", "nearest_atoms_of_the_replaced_atom_Å": {"N": [1.88, 1.88, 1.89, 1.9]}, "by_charge": {"+3": {"nearest_atoms_Å": {"N": [1.75, 1.76, 1.76, 1.77]}, "guest_off_its_site_Å": 0.01, "largest_move_of_a_host_atom_Å": 0.15, "the_cell's_moment_μB": 0, "highest_filled_orbital": {"eV": -0.37, "percent_on_the_guest": 2}, "lowest_empty_orbital": {"eV": 0.91, "percent_on_the_guest": 73}}, "+2": {"no_atom_moved_in_this_functional": true, "nearest_atoms_Å": {"N": [1.8, 1.81, 1.81, 1.82]}, "guest_off_its_site_Å": 0.02, "largest_move_of_a_host_atom_Å": 0.1, "the_cell's_moment_μB": 1, "moment_on_the_guest_μB": 1.04, "highest_filled_orbital": {"eV": 0.32, "percent_on_the_guest": 63}, "lowest_empty_orbital": {"eV": 0.84, "percent_on_the_guest": 69}}, "+1": {"nearest_atoms_Å": {"N": [1.87, 1.87, 1.88, 1.9]}, "guest_off_its_site_Å": 0.02, "largest_move_of_a_host_atom_Å": 0.04, "the_cell's_moment_μB": 2, "moment_on_the_guest_μB": 1.84, "highest_filled_orbital": {"eV": 0.53, "percent_on_the_guest": 64}, "lowest_empty_orbital": {"eV": 2.69, "percent_on_the_guest": 71}}, "0": {"nearest_atoms_Å": {"N": [1.95, 1.96, 1.98, 1.98]}, "guest_off_its_site_Å": 0.06, "largest_move_of_a_host_atom_Å": 0.13, "the_cell's_moment_μB": 3, "moment_on_the_guest_μB": 2.52, "highest_filled_orbital": {"eV": 2.19, "percent_on_the_guest": 70}, "lowest_empty_orbital": {"eV": 3.22, "percent_on_the_guest": 74}}, "-1": {"nearest_atoms_Å": {"N": [2.03, 2.04, 2.04, 2.11]}, "guest_off_its_site_Å": 0.08, "largest_move_of_a_host_atom_Å": 0.19, "the_cell's_moment_μB": 4, "moment_on_the_guest_μB": 3.11, "highest_filled_orbital": {"eV": 3.02, "percent_on_the_guest": 76}, "lowest_empty_orbital": {"eV": 3.79, "percent_on_the_guest": 81}}, "-2": {"nearest_atoms_Å": {"N": [2.09, 2.14, 2.14, 2.16]}, "guest_off_its_site_Å": 0.14, "largest_move_of_a_host_atom_Å": 0.32, "the_cell's_moment_μB": 5, "moment_on_the_guest_μB": 3.51, "highest_filled_orbital": {"eV": 3.68, "percent_on_the_guest": 82}, "lowest_empty_orbital": {"eV": 5.47, "percent_on_the_guest": 3}}}}, "HSE06": {"moments_and_shares": "Hirshfeld's and Voronoi's, in our DFT code", "nearest_atoms_of_the_replaced_atom_Å": {"N": [1.88, 1.88, 1.89, 1.9]}, "by_charge": {"+2": {"nearest_atoms_Å": {"N": [1.79, 1.79, 1.8, 1.81]}, "guest_off_its_site_Å": 0.01, "largest_move_of_a_host_atom_Å": 0.11, "the_cell's_moment_μB": 1, "moment_on_the_guest_μB": 1.03, "highest_filled_orbital": {"eV": -0.16, "percent_on_the_guest": 20}, "lowest_empty_orbital": {"eV": 1.96, "percent_on_the_guest": 61}}, "+1": {"nearest_atoms_Å": {"N": [1.85, 1.85, 1.87, 1.89]}, "guest_off_its_site_Å": 0.03, "largest_move_of_a_host_atom_Å": 0.04, "the_cell's_moment_μB": 2, "moment_on_the_guest_μB": 1.89, "highest_filled_orbital": {"eV": 0.01, "percent_on_the_guest": 30}, "lowest_empty_orbital": {"eV": 3.75, "percent_on_the_guest": 55}}, "0": {"nearest_atoms_Å": {"N": [1.94, 1.95, 1.97, 1.98]}, "guest_off_its_site_Å": 0.05, "largest_move_of_a_host_atom_Å": 0.13, "the_cell's_moment_μB": 3, "moment_on_the_guest_μB": 2.67, "highest_filled_orbital": {"eV": 1.67, "percent_on_the_guest": 49}, "lowest_empty_orbital": {"eV": 4.29, "percent_on_the_guest": 59}}, "-1": {"nearest_atoms_Å": {"N": [2.03, 2.04, 2.05, 2.11]}, "guest_off_its_site_Å": 0.05, "largest_move_of_a_host_atom_Å": 0.19, "the_cell's_moment_μB": 4, "moment_on_the_guest_μB": 3.41, "highest_filled_orbital": {"eV": 2.59, "percent_on_the_guest": 59}, "lowest_empty_orbital": {"eV": 5.12, "percent_on_the_guest": 63}}, "-2": {"nearest_atoms_Å": {"N": [2.11, 2.14, 2.15, 2.16]}, "guest_off_its_site_Å": 0.12, "largest_move_of_a_host_atom_Å": 0.32, "the_cell's_moment_μB": 5, "moment_on_the_guest_μB": 4.0, "highest_filled_orbital": {"eV": 3.55, "percent_on_the_guest": 64}, "lowest_empty_orbital": {"eV": 6.24, "percent_on_the_guest": 2}}}}, "DD-RSH-CAM": {"moments_and_shares": "Hirshfeld's and Voronoi's, in our DFT code", "nearest_atoms_of_the_replaced_atom_Å": {"N": [1.88, 1.88, 1.89, 1.9]}, "by_charge": {"+1": {"nearest_atoms_Å": {"N": [1.85, 1.85, 1.86, 1.88]}, "guest_off_its_site_Å": 0.02, "largest_move_of_a_host_atom_Å": 0.04, "the_cell's_moment_μB": 2, "moment_on_the_guest_μB": 2.0, "highest_filled_orbital": {"eV": -0.23, "percent_on_the_guest": 2}, "lowest_empty_orbital": {"eV": 4.82, "percent_on_the_guest": 54}}, "0": {"nearest_atoms_Å": {"N": [1.94, 1.95, 1.98, 1.99]}, "guest_off_its_site_Å": 0.06, "largest_move_of_a_host_atom_Å": 0.14, "the_cell's_moment_μB": 3, "moment_on_the_guest_μB": 2.75, "highest_filled_orbital": {"eV": 0.87, "percent_on_the_guest": 32}, "lowest_empty_orbital": {"eV": 5.57, "percent_on_the_guest": 58}}, "-1": {"nearest_atoms_Å": {"N": [2.05, 2.07, 2.08, 2.11]}, "guest_off_its_site_Å": 0.03, "largest_move_of_a_host_atom_Å": 0.2, "the_cell's_moment_μB": 4, "moment_on_the_guest_μB": 3.52, "highest_filled_orbital": {"eV": 2.0, "percent_on_the_guest": 50}, "lowest_empty_orbital": {"eV": 6.74, "percent_on_the_guest": 54}}, "-2": {"nearest_atoms_Å": {"N": [2.15, 2.16, 2.16, 2.17]}, "guest_off_its_site_Å": 0.1, "largest_move_of_a_host_atom_Å": 0.34, "the_cell's_moment_μB": 5, "moment_on_the_guest_μB": 4.14, "highest_filled_orbital": {"eV": 3.5, "percent_on_the_guest": 65}, "lowest_empty_orbital": {"eV": 7.08, "percent_on_the_guest": 2}}}}}, "structure": {"host": {"relaxed_in": "r²SCAN", "relaxed_by": "our DFT code", "cell": {"a": 10.019, "b": 6.231, "c": 7.364, "beta": 132.87}, "sites": [["Ga", "2a", 0, 0, 0], ["Al", "2a", 0.0854, 0, 0.6667], ["Al", "2a", 0.5012, 0, 0.0005], ["Al", "2a", 0.5827, 0, 0.666], ["Al", "4b", 0.2511, 0.2502, 0.5008], ["Al", "4b", 0.3348, 0.2494, 0.1681], ["N", "2a", 0.3109, 0, 0.0007], ["N", "2a", 0.3929, 0, 0.6667], ["N", "2a", 0.8052, 0, 1], ["N", "2a", 0.8928, 0, 0.6602], ["N", "4b", 0.0613, 0.2506, 0.5008], ["N", "4b", 0.1471, 0.2548, 0.1709]], "starting_structure": "an ordered model of a disordered alloy, made by putting other elements into a structure from the Materials Project or the Crystallography Open Database and relaxing it with the learned potential PET-OMat"}, "defect_in_r²SCAN": {"supercell_vectors_Å": [[-5.009, -6.231, -5.396], [5.009, -6.231, 5.396], [-5.01, -6.231, 5.398]], "the_16_nearest_atoms_from_the_guest_by_charge_Å": {"+3": [["N", 0.56, 0.03, -1.66], ["N", 0.57, 1.46, 0.8], ["N", -1.76, 0.0, 0.0], ["N", 0.55, -1.47, 0.84], ["N", 3.12, -0.01, 0.0], ["Al", 2.57, -1.55, 0.89], ["Al", -2.51, -1.63, 0.94], ["Al", 2.58, -0.01, -1.78], ["Al", -2.52, 0.0, -1.88], ["Al", 2.59, 1.55, 0.89], ["Al", -2.53, 1.63, 0.93], ["Al", -0.04, 3.17, -0.04], ["Al", -0.03, -1.55, 2.76], ["Al", -0.03, 1.62, -2.72], ["Al", -0.04, -3.17, -0.04], ["Ga", -0.05, 1.54, 2.78]], "+2": [["N", 0.58, 0.05, -1.71], ["N", 0.59, 1.51, 0.8], ["N", 0.53, -1.51, 0.86], ["N", -1.82, 0.01, -0.01], ["Al", 2.52, -1.55, 0.88], ["N", 3.1, 0.0, 0.0], ["Al", 2.54, -0.01, -1.79], ["Al", -2.51, -1.6, 0.92], ["Al", 2.55, 1.55, 0.89], ["Al", -2.52, 0.0, -1.85], ["Al", -2.54, 1.6, 0.91], ["Ga", -0.04, 1.55, 2.73], ["Al", -0.03, -1.55, 2.74], ["Al", -0.04, 3.15, -0.03], ["Al", -0.04, -3.15, -0.04], ["Al", -0.04, 1.6, -2.72]], "+1": [["N", 0.6, 1.55, 0.85], ["N", 0.58, 0.02, -1.78], ["N", 0.57, -1.56, 0.89], ["N", -1.9, 0.0, 0.0], ["N", 3.09, -0.01, 0.0], ["Al", 2.51, -1.57, 0.89], ["Al", 2.51, -0.01, -1.8], ["Al", 2.53, 1.55, 0.89], ["Al", -2.51, -1.59, 0.91], ["Al", -2.53, 0.0, -1.82], ["Al", -2.54, 1.58, 0.9], ["Ga", -0.05, 1.55, 2.72], ["Al", -0.04, 3.14, -0.02], ["Al", -0.03, 1.58, -2.71], ["Al", -0.03, -1.56, 2.72], ["Al", -0.04, -3.15, -0.02]], "0": [["N", 0.58, 1.65, 0.86], ["N", 0.57, 0.09, -1.87], ["N", 0.55, -1.64, 0.96], ["N", -1.98, 0.03, -0.01], ["N", 3.03, 0.02, 0.0], ["Al", 2.45, -1.55, 0.9], ["Al", 2.46, 0.03, -1.82], ["Al", 2.47, 1.6, 0.89], ["Al", -2.54, -1.54, 0.89], ["Ga", -0.07, -1.53, -2.72], ["Al", -0.06, -3.12, 0.0], ["Ga", -0.07, 1.59, 2.69], ["Al", -0.06, -1.55, 2.72], ["Al", -2.56, 0.04, -1.81], ["Al", -2.57, 1.59, 0.89], ["Al", -0.06, 3.16, -0.02]], "-1": [["N", -2.02, 0.06, 0.02], ["N", 0.65, -1.64, 1.03], ["N", 0.67, 0.13, -1.93], ["N", 0.69, 1.75, 0.95], ["Al", -2.49, -1.49, 0.92], ["Al", 0.01, -3.05, 0.03], ["Ga", 0.0, -1.48, -2.68], ["Al", 2.51, -1.51, 0.93], ["Al", -2.51, 0.07, -1.78], ["N", 3.1, 0.06, 0.02], ["Al", 2.52, 0.08, -1.8], ["Al", -2.51, 1.62, 0.91], ["Al", 0.02, -1.5, 2.74], ["Al", 2.53, 1.64, 0.93], ["Ga", 0.01, 1.63, 2.71], ["Al", 0.01, 1.65, -2.7]], "-2": [["N", -2.09, 0.05, 0.0], ["N", 0.84, 0.07, -1.96], ["N", 0.82, -1.7, 1.01], ["N", 0.85, 1.74, 0.95], ["Al", -2.38, -1.52, 0.9], ["Al", -2.4, 0.04, -1.8], ["Al", -2.41, 1.6, 0.9], ["Al", 0.13, -3.05, 0.01], ["Ga", 0.12, -1.5, -2.67], ["Al", 0.14, -1.52, 2.69], ["Ga", 0.13, 1.58, 2.67], ["Al", 0.14, 1.58, -2.69], ["Al", 0.13, 3.12, 0.01], ["Al", 2.64, -1.53, 0.9], ["Al", 2.66, 0.03, -1.8], ["Al", 2.67, 1.59, 0.9]]}}}, "notes": {"on all the methods": ["Charges from +3 to −3 were calculated, in a supercell of 64 atoms whose images lie 9.6 Å apart. There, at one mean-value k-point, away from Γ, VASP relaxed 176 defect structures with PBEsol, and then, with r²SCAN, the best at each charge that the defect held. A relaxation stops, often at its first step in the second functional, once it is predicted to gain under 4 meV more in the first or 8 meV in the second (16 after its first step), and that gain is counted. One that runs out of steps may have up to 50 meV left. The size correction (after Kumagai and Oba) uses a static permittivity of 8.0 to 9.3 by axis. Of the structures in PBEsol, 24 began from random distortions on the reported site, at charges of +3, +2, +1, 0, −1 and −2. Where PBEsol left other forms near the best there, the lowest few were relaxed in r²SCAN too. Last, two in PBEsol began from the best structure of a nearby charge. That stage found no clearly lower state that is counted. Each of three sites of Al had its own search through the charges. The numbers here are for the site Al4, on which the defect costs least in r²SCAN, to within 0.05 eV, at a charge of 0. Of the five sites that Al has, only three were calculated.", "The levels on the other sites are only for information, and are from r²SCAN's energies in the first supercell, counted from HSE06's valence-band top. On Al5 it costs 0.05 eV more in mid-gap, and has (+3/+2) at 0.08 eV; (+2/+1) at 0.59 eV; (+1/0) at 2.77 eV; (0/−1) at 3.84 eV; (−1/−2) at 5.05 eV. On Al3 it costs 0.07 eV more in mid-gap, and has (+3/+2) at 0.03 eV; (+2/+1) at 0.54 eV; (+1/0) at 2.76 eV; (0/−1) at 3.82 eV; (−1/−2) at 4.99 eV.", "Only the nearest neighbours are listed, so longer bonds may be left out.", "An element's sites are numbered in the order in which the structure lists them.", "Every value leaves out spin–orbit coupling, which in r²SCAN hardly changes the host's gap.", "The host was relaxed with its symmetry kept. On a coarser k-mesh that both codes took, VASP's gap with the supercell's PAW files differs from our DFT code's in HSE06 by −0.008 eV (−0.2%), and in DD-RSH-CAM by −0.045 eV (−0.7%). The conduction-band bottom is set by our DFT code's gap, so depths below it from VASP's cells would change by as much against VASP's own.", "DD-RSH-CAM's share of exact exchange comes from the electronic permittivity in r²SCAN, and wasn't made self-consistent. Fitted to the screening in the random-phase approximation on r²SCAN's bands, its inverse range is 1.44 Å⁻¹.", "The search can still miss a lower structure. In 91 settled defects of a random sample, twelve further random starting structures at each charge that they held lowered the least energy at some Fermi level by over 0.1 eV in 11, in r²SCAN's first supercell. The median of those falls was 0.4 eV (17% of the gap), and the largest 1.9 eV. Counting unstable charges too, 27 of 424 states fell by over 0.1 eV. This record's values include no such further random structures.", "To scale any error here, 0.1 eV is 1.9% of this crystal's gap in HSE06. The tests and other runs of ours that the methods' notes cite mostly used earlier builds of the programs."], "on r²SCAN": ["Aligned by the mean electrostatic potential, HSE06's valence-band top lies 0.63 eV below r²SCAN's, and its conduction-band bottom 0.11 eV above r²SCAN's, whose gap is 4.48 eV with the supercell's settings. Unless it is said below, a deep level stays put while those edges move, so its depth changes by that edge's shift.", "With r²SCAN, VASP also relaxed the states that are stable or nearly so in a larger supercell, of 128 atoms whose images lie 11.8 Å apart, and corrected them likewise. That changed their energies by +0.05 eV at +3, +0.06 eV at +2, +0.04 eV at +1, +0.01 eV at 0, +0.04 eV at −1 and +0.08 eV at −2. The results include those changes, while the structures and the relaxation that follows a capture are the first cell's. Any other charge takes the change of the nearest one that was repeated. Counting from the valence-band top, the first cell alone gave (+3/+2) at 0.12 eV; (+2/+1) at 0.63 eV; (+1/0) at 2.82 eV; (0/−1) at 3.95 eV; (−1/−2) at 5.03 eV.", "At a charge of +3, it has 4 N at 1.76 Å, where Al had 4 N at 1.89 Å. At a charge of +2, with one unpaired electron and 86% of the atoms' spin on one Cr, it has 4 N at 1.81 Å, where Al had 4 N at 1.89 Å. At a charge of +1, with two unpaired electrons and 93% of the atoms' spin on one Cr, it has 4 N at 1.87 to 1.90 Å, where Al had 4 N at 1.89 Å. At a charge of 0, with three unpaired electrons and 96% of the atoms' spin on one Cr, it has 4 N at 1.95 to 1.98 Å, where Al had 4 N at 1.89 Å. At a charge of −1, with four unpaired electrons and 95% of the atoms' spin on one Cr, it has 4 N at 2.03 to 2.11 Å, where Al had 4 N at 1.89 Å.", "These energies put the crystal 2 meV per atom above its competing phases of other formulas, which is within the functional's error, so it is taken as level with them, which narrows the chemical potentials' range or fixes them.", "At a charge of 0 the defect can capture a hole from the valence-band top, which frees 2.80 eV. The atoms then move, by 1.0 amu^½ Å in mass-weighted distance, and give 0.75 eV to phonons, so the emission peaks at 2.04 eV. Of that relaxation, 0.23 eV is the correction for the cell's size, mostly for the ions' polarisation beyond it. The motion and its forces are only those within the cell. By the forces that set off that motion, the phonons' mean energy is 82 meV, and so the Huang–Rhys factor is 9.3. That makes the band 0.58 eV wide at half its height in the cold, and 0.61 eV at 300 K. The two states' parabolas cross 1.4 eV up, which is the classical barrier to capture without light. Any error in HSE06's gap passes into these energies. Stiff modes rule the phonons' mean energy, so the Huang–Rhys factor is a lower bound. This isn't the light of a transition within Cr's own d or f shells, which wasn't calculated. In our tests of an earlier version of this method in GaN, emission peaks were 0.15 to 0.9 eV too low, or 4 to 26% of its gap.", "At a charge of +1 at least one starting structure didn't settle, or moved atoms too far out for this cell, and is left out. Where Cr has a partly filled d or f shell, its levels are less sure, since r²SCAN misplaces such a shell. That near the valence-band top, and at so high a charge, (+3/+2) may not lie in the gap at all, given the error of the correction for the cell's size. That near the conduction-band bottom, and at so high a charge, (−1/−2) may not lie in the gap at all, given the error of the correction for the cell's size.", "With the Fermi level at the valence-band top, the formation energy is 17.34 eV at a charge of −3. By these runs that charge is never stable, and in a larger cell the defect may not keep it.", "N₂ is taken as no richer than at 1000 K and 1 bar, and all else is at 0 K. With the Fermi level less than 1.06 eV above the valence-band top its energy is below zero, so it would form until it had pushed the Fermi level back.", "The size correction reaches 2.4 eV in the first supercell, so the energy at a charge of +3 is less sure. The level (+3/+2) lies inside r²SCAN's own valence band, and would leave the gap if it moved with that edge to HSE06's. The level (+2/+1) lies inside r²SCAN's own valence band, and would leave the gap if it moved with that edge to HSE06's. Its structure at a charge of −2 isn't described here, and may differ by bonds that are broken or made. HSE06 often makes so wide a gap too narrow, by a few tenths of an eV or, in the widest, by over 2 eV, so levels may lie further from one edge or both than is given, and one just inside the true gap may be missed. The edges' error also passes into the formation energies of charged states, and of those with a shallow or localised carrier.", "The chemical potentials rest on energies at 0 K in r²SCAN, by our DFT code, of the elements, the host and any competing phases, each relaxed within its symmetry and searched for lower magnetic states in small cells. Those phases were picked from lists of known and predicted crystals by earlier calculations and learned potentials' estimates, so one may have been missed. Unmeasured cells that seem to be only the host with a little of the guest weren't counted.", "The formation energy depends only on the difference between the two chemical potentials, and other pairs may give the same."], "on HSE06": ["Our DFT code then relaxed the perfect cell and seven of the defect's structures in HSE06, on the same lattice. The perfect cell's atoms moved by up to 0.01 Å, which gained 0.01 eV, and the defect's structures were given the same moves beforehand. The valence-band top and the gap of 5.23 eV are HSE06's by our DFT code for the crystal's own cell, whose atoms were relaxed likewise, but on a k-mesh and with its symmetry kept. That hardly changed the gap.", "At each structure's end our DFT code searched for a lower electronic state, with the net spin free. The atoms were held in that search, so it can miss a state that is lower only once they have moved. For the states that count it found none more than 0.03 eV lower.", "With r²SCAN, VASP also relaxed the states that are stable or nearly so in a larger supercell, of 128 atoms whose images lie 11.8 Å apart, and corrected them likewise. That changed their energies by +0.05 eV at +3, +0.06 eV at +2, +0.04 eV at +1, +0.01 eV at 0, +0.04 eV at −1 and +0.08 eV at −2. HSE06 wasn't run in that cell, and its energies at those charges are given the same changes. Any other charge takes the change of the nearest one that was repeated.", "As the Fermi level rises through the gap, the defect's charge goes from +2 to +1, then 0, then −1, then −2. (+2/+1) lies 0.10 eV above the valence-band top and 5.13 eV below the conduction-band bottom. (+1/0) lies 2.40 eV above the valence-band top and 2.83 eV below the conduction-band bottom. (0/−1) lies 3.64 eV above the valence-band top and 1.59 eV below the conduction-band bottom. (−1/−2) lies 5.06 eV above the valence-band top and 0.17 eV below the conduction-band bottom.", "Counting from the valence-band top, the study from r²SCAN's energies, in the same gap, has (+3/+2) at 0.13 eV; (+2/+1) at 0.60 eV; (+1/0) at 2.80 eV; (0/−1) at 3.97 eV; (−1/−2) at 5.07 eV.", "At a charge of +2, with one unpaired electron and 90% of the atoms' spin on one Cr, it has 4 N at 1.80 Å, where Al had 4 N at 1.89 Å. At a charge of +1, with two unpaired electrons and 94% of the atoms' spin on one Cr, it has 4 N at 1.85 to 1.89 Å, where Al had 4 N at 1.89 Å. At a charge of 0, with three unpaired electrons and 89% of the atoms' spin on one Cr, it has 4 N at 1.94 to 1.98 Å, where Al had 4 N at 1.89 Å. At a charge of −1, with four unpaired electrons and 85% of the atoms' spin on one Cr, it has 4 N at 2.03 to 2.11 Å, where Al had 4 N at 1.89 Å. At a charge of −2, with five unpaired electrons and 80% of the atoms' spin on one Cr, it has 4 N at 2.11 to 2.16 Å, where Al had 4 N at 1.89 Å.", "The defect's own relaxation in HSE06 gained 0.05 eV at +3, 0.02 eV at +2, 0.02 eV at +1, 0.01 eV at 0, 0.01 eV at −1, 0.01 eV at −2 and 0.02 eV at −3.", "At a charge of +1 the defect can capture an electron from the conduction-band bottom, which frees 2.83 eV. The atoms then move, by 1.1 amu^½ Å in mass-weighted distance, and give 0.88 eV to phonons, so the emission peaks at 1.96 eV. Of that relaxation, 0.24 eV is the correction for the cell's size, mostly for the ions' polarisation beyond it. The motion and its forces are only those within the cell. By the forces that set off that motion, the phonons' mean energy is 93 meV, and so the Huang–Rhys factor is 9.5. That makes the band 0.67 eV wide at half its height in the cold, and 0.69 eV at 300 K. The two states' parabolas cross 1.1 eV up, which is the classical barrier to capture without light. Any error in HSE06's gap passes into these energies. Stiff modes rule the phonons' mean energy, so the Huang–Rhys factor is a lower bound. This isn't the light of a transition within Cr's own d or f shells, which wasn't calculated. This hybrid's light, as it's calculated here, wasn't checked against measurement.", "At a charge of +1 at least one starting structure didn't settle, or moved atoms too far out for this cell, and is left out. Where Cr has a partly filled d or f shell, its levels are less sure, since its starting structures and spins come from semilocal functionals, and a hybrid too can misplace such a shell. That near the valence-band top, and at so high a charge, (+2/+1) may not lie in the gap at all, given the error of the correction for the cell's size. That near the conduction-band bottom, and at so high a charge, (−1/−2) may not lie in the gap at all, given the error of the correction for the cell's size.", "HSE06 often makes so wide a gap too narrow, by a few tenths of an eV or, in the widest, by over 2 eV, so levels may lie further from one edge or both than is given, and one just inside the true gap may be missed."], "on DD-RSH-CAM": ["Our DFT code then relaxed the perfect cell and seven of the defect's structures in DD-RSH-CAM, on the same lattice. The perfect cell's atoms moved by up to 0.01 Å, which gained 0.00 eV, and the defect's structures were given the same moves beforehand. The valence-band top and the gap of 5.99 eV are DD-RSH-CAM's by our DFT code for the crystal's own cell, whose atoms were relaxed likewise, but on a k-mesh and with its symmetry kept. That hardly changed the gap. DD-RSH-CAM's share of exact exchange falls from 100% at short range to 23% at long range, which is the inverse of the crystal's electronic permittivity, and is half way between at 0.3 Å.", "At each structure's end our DFT code searched for a lower electronic state, with the net spin free. The atoms were held in that search, so it can miss a state that is lower only once they have moved. For the states that count it found none more than 0.03 eV lower.", "With r²SCAN, VASP also relaxed the states that are stable or nearly so in a larger supercell, of 128 atoms whose images lie 11.8 Å apart, and corrected them likewise. That changed their energies by +0.05 eV at +3, +0.06 eV at +2, +0.04 eV at +1, +0.01 eV at 0, +0.04 eV at −1 and +0.08 eV at −2. DD-RSH-CAM wasn't run in that cell, and its energies at those charges are given the same changes. Any other charge takes the change of the nearest one that was repeated.", "As the Fermi level rises through the gap, the defect's charge goes from +1 to 0, then −1, then −2. (+1/0) lies 2.39 eV above the valence-band top and 3.60 eV below the conduction-band bottom. (0/−1) lies 4.01 eV above the valence-band top and 1.97 eV below the conduction-band bottom. (−1/−2) lies 5.95 eV above the valence-band top and 0.04 eV below the conduction-band bottom.", "Counting from the valence-band top, the study from r²SCAN's energies, in HSE06's gap of 5.2 eV, has (+3/+2) at 0.13 eV; (+2/+1) at 0.60 eV; (+1/0) at 2.80 eV; (0/−1) at 3.97 eV; (−1/−2) at 5.07 eV. That puts (+3/+2) 5.10 eV, (+2/+1) 4.63 eV, (+1/0) 2.43 eV, (0/−1) 1.26 eV and (−1/−2) 0.16 eV below HSE06's conduction-band bottom.", "At a charge of +1, with two unpaired electrons and 93% of the atoms' spin on one Cr, it has 4 N at 1.85 to 1.88 Å, where Al had 4 N at 1.89 Å. At a charge of 0, with three unpaired electrons and 91% of the atoms' spin on one Cr, it has 4 N at 1.94 to 1.99 Å, where Al had 4 N at 1.89 Å. At a charge of −1, with four unpaired electrons and 88% of the atoms' spin on one Cr, it has 4 N at 2.05 to 2.11 Å, where Al had 4 N at 1.89 Å. At a charge of −2, with five unpaired electrons and 83% of the atoms' spin on one Cr, it has 4 N at 2.16 Å, where Al had 4 N at 1.89 Å.", "The defect's own relaxation in DD-RSH-CAM gained 0.12 eV at +3, 0.04 eV at +2, 0.03 eV at +1, 0.01 eV at 0, 0.04 eV at −1, 0.04 eV at −2 and 0.04 eV at −3.", "At a charge of +1 the defect can capture an electron from the conduction-band bottom, which frees 3.60 eV. The atoms then move, by 1.1 amu^½ Å in mass-weighted distance, and give 1.00 eV to phonons, so the emission peaks at 2.60 eV. Of that relaxation, 0.24 eV is the correction for the cell's size, mostly for the ions' polarisation beyond it. The motion and its forces are only those within the cell. By the forces that set off that motion, the phonons' mean energy is 95 meV, and so the Huang–Rhys factor is 11. That makes the band 0.73 eV wide at half its height in the cold, and 0.74 eV at 300 K. The two states' parabolas cross 1.7 eV up, which is the classical barrier to capture without light. Any error in DD-RSH-CAM's gap passes into these energies. Stiff modes rule the phonons' mean energy, so the Huang–Rhys factor is a lower bound. This isn't the light of a transition within Cr's own d or f shells, which wasn't calculated. This hybrid's light, as it's calculated here, wasn't checked against measurement.", "At a charge of +1 at least one starting structure didn't settle, or moved atoms too far out for this cell, and is left out. Where Cr has a partly filled d or f shell, its levels are less sure, since its starting structures and spins come from semilocal functionals, and a hybrid too can misplace such a shell. That near the conduction-band bottom, and at so high a charge, (−1/−2) may not lie in the gap at all, given the error of the correction for the cell's size."]}, "run_times": ["HSE06 single point, with a search for lower states, in our DFT code, 2 runs (64 atoms): 99 to 477 s each on 8 vCPUs (AMD EPYC).", "HSE06 relaxation, with a search for lower states, in our DFT code, 8 runs (64 atoms): 53 to 648 s each on 8 vCPUs (AMD EPYC, Intel Xeon).", "HSE06 band edges of the host in our DFT code (16 atoms): 16 s on 16 vCPUs (AMD EPYC).", "HSE06 relaxation of the host's own cell in our DFT code (16 atoms): 155 s on 8 vCPUs (Intel Xeon).", "HSE06 band edges of the host in our DFT code (16 atoms): 84 s on 8 vCPUs (Intel Xeon).", "DD-RSH-CAM single point, with a search for lower states, in our DFT code, 2 runs (64 atoms): 124 to 460 s each on 8 vCPUs (AMD EPYC).", "DD-RSH-CAM relaxation, with a search for lower states, in our DFT code, 8 runs (64 atoms): 70 to 3,165 s each on 8 vCPUs (AMD EPYC, Intel Xeon).", "DD-RSH-CAM band edges of the host in our DFT code (16 atoms): 28 s on 16 vCPUs (AMD EPYC).", "DD-RSH-CAM relaxation of the host's own cell in our DFT code (16 atoms): 94 s on 8 vCPUs (AMD EPYC).", "DD-RSH-CAM band edges of the host in our DFT code (16 atoms): 79 s on 8 vCPUs (AMD EPYC).", "HSE06 single point of a reference in our DFT code, 2 runs (1 to 2 atoms): 12 to 151 s each on 8 vCPUs (AMD EPYC, Intel Xeon).", "r²SCAN single point, with a search for lower states, in our DFT code, 7 runs (64 atoms): 20 to 176 s each on 8 vCPUs (AMD EPYC, Intel Xeon).", "r²SCAN single point of a reference in our DFT code, 2 runs (1 to 2 atoms): 3 to 21 s each on 8 vCPUs (AMD EPYC, Intel Xeon).", "G₀W₀ of the host in our DFT code (16 atoms): 24 s on 16 vCPUs (AMD EPYC).", "G₀W₀ of a doped supercell in our DFT code (64 atoms): 50 s on 16 vCPUs (Intel Xeon)."]}